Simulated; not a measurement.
{"formula": "Y5Pb3", "space_group": "P6_3/mcm", "property": "relaxed structure and ground state", "method": {"name": "optB86b-vdW", "program": "VASP 6.6.1", "in_general": "The crystal is relaxed with density functional theory in VASP, a plane-wave PAW code, using optB86b-vdW, a nonlocal van der Waals functional, with spin. DFT starts from a learned potential's guess (PET-MAD or PET-OMat) where that lies near the starting structure, and from the starting structure too where the guess goes far. A few collinear magnetic orders are tried wherever a moment survives, and the relaxation keeps the starting symmetry unless such an order lowers it. All this is at 0 K, for perfectly ordered crystals, without zero-point energy, spin–orbit coupling or a Hubbard U. VASP gives the energies, forces and stresses, and our own optimiser moves the atoms and the cell, with the stress corrected for the finite cutoff."}, "values": {"volume_Å3_per_atom": 28.78, "density_g_per_cm3": 7.69, "formation_energy_eV_per_atom": -0.633, "band_gap_eV": 0.0, "magnetic_order": "none"}, "structure": {"cell": {"a": 8.989, "c": 6.582}, "sites": [["Y", "4d", "1/3", "2/3", 0], ["Y", "6g", 0.2382, 0, 0.25], ["Pb", "6g", 0.6055, 0, 0.25]], "relaxed_in": "optB86b-vdW", "starting_structure": "a calculated one from the Materials Project", "before_relaxation": {"space_group": "P6_3/mcm", "cell": {"a": 9.034, "c": 6.658}, "sites": [["Y", "4d", "1/3", "2/3", 0], ["Y", "6g", 0.2389, 0, 0.25], ["Pb", "6g", 0.6065, 0, 0.25]]}}, "notes_on_the_results": {"notes": ["Relaxed Y₅Pb₃: space group P6_3/mcm, 16 atoms in the primitive cell, 28.78 Å³ per atom, 7.69 g/cm³", "Neighbours: Y1 has 6 Pb at 3.22 Å and 8 Y (2 at 3.29 and 6 at 3.87 Å). Y2 has 5 Pb (2 at 3.09, 1 at 3.30 and 2 at 3.58 Å) and 10 Y (2 at 3.71, 4 at 3.87 and 4 at 3.93 Å). Pb has 9 Y at 3.09 to 3.58 Å. The shortest Pb–Pb distance is 3.80 Å.", "Formation energy: −0.633 eV per atom, from hcp Y (space group P6_3/mmc) and fcc Pb (space group Fm-3m).", "Magnetism: no moments. No lower state came from starting with parallel spins.", "Band gap (optB86b-vdW): none, so it is a metal. The density of states at the Fermi level, averaged over about 0.1 eV, is 0.57 per eV per atom."]}, "run_times": {"this_calculation": ["VASP, optB86b-vdW single point, 4 runs (16 atoms): from 3.0 min (80 k-points, light settings) to 12 min (12 k-points, spin-polarised, light settings) on 32 vCPUs, summing to 27 min.", "The learned potential PET-OMat, finite-difference Hessian to precondition DFT's relaxation (16 atoms): 8 s on 4 vCPUs (AMD EPYC).", "VASP, optB86b-vdW relaxation (16 atoms, 80 k-points, 4 steps): 15 min on 32 vCPUs (Intel Xeon).", "VASP, optB86b-vdW single point with band energies (16 atoms, 150 k-points, bands at 35 k-points): 22 min on 32 vCPUs (AMD EPYC).", "Together these used 34 vCPU-hours."]}}